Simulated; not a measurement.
{"formula": "CaCoHf2N4", "space_group": "Cmcm", "property": "refractive index and optical absorption", "method": {"name": "r²SCAN by independent particles, moved to HSE06's gap, without excitons, local fields, phonons or spin–orbit coupling", "program": "dft", "known_error": "We have no test on magnets, and in our tests on 54 other crystals with direct gaps over 1.2 eV, it missed the refractive index measured below the gap by 3% on average."}, "notes": ["HSE06 can open a false gap in a magnetic chalcogenide, pnictide or intermetallic compound of V, Cr, Fe, Co or Ni that is really a metal, or make a real gap far too wide: in one of our tests three times the measured one.", "The onsets share the error of HSE06's gap. In our tests on 44 magnetic insulators of 3d metals, HSE06 missed the measured gap, mostly an edge of absorption, by 0.7 eV on average, and was usually too wide.", "The remaining notes are on the crystal's structure and ground state.", "r²SCAN can choose the wrong magnetic order, or give one to a crystal that really has none.", "r²SCAN puts the magnetic metals Cr, Fe and Co too low in energy beside many of their compounds, so this crystal's energy above the hull may be too high."], "caution": "Some of these results are doubtful; see the notes after them.", "structure": {"cell": {"a": 3.224, "b": 10.875, "c": 11.134}, "sites": [["Ca", "4c", 0, 0.1049, 0.25], ["Co", "4c", 0, 0.8409, 0.25], ["Hf", "8f", 0, 0.3666, 0.051], ["N", "4a", 0, 0, 0], ["N", "4c", 0, 0.4373, 0.25], ["N", "8f", 0, 0.2616, 0.6088]], "relaxed_in": "r²SCAN", "starting_structure": "a calculated one from the Alexandria database"}, "values": {"refractive_index_at_long_wavelengths": 3.38, "electronic_permittivity": 11.4, "refractive_index_at_589_nm": 2.95, "refractive_index_at_589_nm_by_polarisation": {"along a": 3.27, "along b": 3.04, "along c": 2.77}, "birefringence_at_long_wavelengths": 0.444, "birefringence_at_589_nm": 0.706, "abbe_number": null, "onset_of_direct_absorption_at_1_per_μm_eV": 1.47, "onset_above_band_gap_eV": 0.45, "onset_of_direct_absorption_at_10_per_μm_eV": 1.62, "direct_absorption_at_589_nm_per_μm": 37, "efficiency_of_an_ideal_solar_cell_0.5_μm_thick_by_direct_absorption_percent": 20.3}, "ground_state": {"method": "r²SCAN", "program": "dft", "energy_above_hull_meV_per_atom": 53, "magnetic_order": "antiferromagnetic"}, "notes_on_the_results": {"notes": ["Every transition is moved up by 0.79 eV, which makes the least direct gap 1.36 eV, as in HSE06. The band gap in HSE06 is 1.02 eV, and without phonons nothing is absorbed between the two.", "The transition across r²SCAN's least direct gap is forbidden or nearly so: its Kane energy 2|p|²/m is under 0.01 eV. The first transition at that point whose mean Kane energy is 1 eV or more lies 1.58 eV higher.", "Some polarisation reaches 1 per μm at 1.45 eV, and at 1.56 eV all of them do, a spread of 0.11 eV. By axis, it is first reached at 1.54 eV along a, 1.45 eV along b and 1.56 eV along c.", "Up to 8 eV, the mean ε₂, smoothed by 0.1 eV, has peaks of 15 at 1.8 eV, 7.8 at 3.0 eV and 6.9 at 6.1 eV.", "Light of 589 nm lies above the direct gap, so the index there is the real part of a complex one, which we haven't tested and which can change fast with the wavelength. The mean index doesn't rise from 656 nm to 486, where it is 3.37 and 2.73, so it has no Abbe number.", "Sunlight (AM1.5G) offers 47.0 mA/cm² above the band gap of 1.02 eV, of which a film 500 nm thick on a mirror, with no reflection at its front, absorbs 30.5 by direct transitions. With only the radiative loss of a perfect absorber with that gap, a film's efficiency would be 20.3%. With so indirect a gap a real film also absorbs with a phonon's help, as silicon does, and could be far more efficient. That is as uncertain as the absorption near the edge.", "The shift exceeds the gap that it corrects, so the strength of the absorption near the edge is uncertain. Where that absorption is strong, the index is uncertain too, even at long wavelengths. In a magnet one shift for all transitions is crude, and those within an ion's own shell, which colour many such crystals, are missing. Its magnetic order, with its orbitals, has less symmetry than the given structure, and so adds to any difference between polarisations. Domains, or warmth, would average that part out.", "The order of its spins splits polarisations that the given structure makes alike, so the spread of the onsets is unsure, and the birefringence may owe something to that order.", "The remaining notes are on the crystal's structure and ground state.", "In its magnetic order, a distortion shifts atoms by up to 0.01 Å, which is averaged out in the structure that is given.", "Without a U, the gap in r²SCAN of a compound with moments on an open d shell can be several times too narrow."]}, "run_times": {"this_property": ["HSE06 single point with band energies (32 atoms, 18 k-points, bands at 10 k-points, spin-polarised): 1.8 min on 32 vCPUs (Intel Xeon).", "r²SCAN single point with independent-particle optics (32 atoms, 96 k-points, 366 bands, k·p interpolation between the k-points, spin-polarised): 3.2 min on 16 vCPUs (AMD EPYC).", "r²SCAN single point with independent-particle optics (32 atoms, 96 k-points, 1 k-point for the optics, 120 empty bands, spin-polarised): 2.0 min on 16 vCPUs (Intel Xeon).", "Together these used 2.3 vCPU-hours."]}}